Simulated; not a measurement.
{"formula": "Y3RhSi3", "space_group": "C2/m", "property": "relaxed structure and formation energy", "method": {"name": "r²SCAN", "program": "dft", "known_error": "On alloys and other crystals with few anions or none in our tests, it missed measured formation enthalpies by 0.05 eV per atom and volumes by 1.5% on average."}, "notes": ["A learned potential took the relaxation's first steps, and DFT finished it. No distortion of lower symmetry was looked for, except any that an order of spins or orbitals brings, so the crystal may be unstable against one.", "The hull is built from a list of measured and predicted phases of these elements, in the same method. Most of those were relaxed by a learned potential and then loosely by DFT, which in a few left the potential's cell as it was.", "In our tests the cohesive energies of 22 transition metals missed by 0.4 eV per atom on average, and a compound carries its elements' errors in proportion.", "The states at the Fermi level are averaged over about 0.1 eV.", "A label such as Y1 counts that element's sites, in the structure's order.", "The formation energy is relative to hcp Y (ferromagnetic in r²SCAN, unlike the real metal; the moments lower it by about 40 meV per atom), fcc Rh and diamond Si."], "caution": "Some of these results are doubtful; see the notes after them.", "values": {"formation_energy_eV_per_atom": -0.998, "energy_above_hull_meV_per_atom": 0, "cohesive_energy_eV_per_atom": 5.54, "band_gap_eV": 0.0, "states_at_fermi_level_per_eV_per_atom": 0.52, "unenhanced_sommerfeld_coefficient_mJ_per_K2_per_mol_of_atoms": 1.22, "density_g_per_cm3": 5.32, "volume_Å3_per_atom": 20.25, "magnetic_order": "none", "dimensions_of_bonding": 3, "is_polar": false, "nearest_neighbours_Å": {"Rh–Si": 2.43, "Si–Si": 2.52, "Y–Si": 2.91}, "neighbours": {"Y1": "7 Si at 2.91 to 3.42 Å, 4 Rh (1 at 2.99, 2 at 3.08 and 1 at 3.15 Å) and 4 Y (1 at 3.57, 1 at 3.58 and 2 at 3.61 Å)", "Y2": "7 Si at 2.95 to 3.12 Å and 7 Y at 3.49 to 3.77 Å", "Y3": "6 Si at 2.91 to 3.18 Å, 2 Rh at 3.31 Å and 6 Y at 3.49 to 3.68 Å", "Rh": "4 Si (2 at 2.43, 1 at 2.44 and 1 at 2.59 Å), 6 Y at 2.99 to 3.31 Å and 2 Rh at 3.08 Å", "Si1": "3 Rh (2 at 2.43 and 1 at 2.44 Å), 1 Si at 2.61 Å and 5 Y (1 at 2.91, 2 at 3.02 and 2 at 3.10 Å) [1 more Y at 3.42 Å]", "Si2": "2 Si at 2.52 and 2.54 Å (103° apart) and 7 Y at 2.93 to 3.12 Å", "Si3": "1 Si at 2.52 Å, 1 Rh at 2.59 Å (Si–Si–Rh 116°) and 7 Y at 2.91 to 3.18 Å"}, "lowest_mixture_of_other_formulas": [{"formula": "Y2RhSi2", "space_group": "C2/m", "share_of_atoms": 0.714, "formation_energy_eV_per_atom": -1.035, "structure_is_from": "the Materials Project"}, {"formula": "YSi", "space_group": "Cmcm", "share_of_atoms": 0.286, "formation_energy_eV_per_atom": -0.9, "structure_is_from": "the Materials Project"}], "energy_above_that_mixture_meV_per_atom": -1}, "structure": {"cell": {"a": 10.578, "b": 4.227, "c": 13.568, "beta": 110.87}, "sites": [["Y", "4i", 0.0228, 0, 0.376], ["Y", "4i", 0.1019, 0, 0.9211], ["Y", "4i", 0.2433, 0, 0.2277], ["Rh", "4i", 0.2528, 0, 0.5834], ["Si", "4i", 0.3681, 0, 0.4562], ["Si", "4i", 0.3865, 0, 0.9243], ["Si", "4i", 0.4518, 0, 0.7628]], "relaxed_in": "r²SCAN", "before_relaxation": {"source": "a calculated one from the Materials Project", "space_group": "C2/m", "cell": {"a": 10.584, "b": 4.225, "c": 13.565, "beta": 110.89}, "sites": [["Y", "4i", 0.0224, 0, 0.3759], ["Y", "4i", 0.1022, 0, 0.921], ["Y", "4i", 0.2431, 0, 0.2277], ["Rh", "4i", 0.2529, 0, 0.5839], ["Si", "4i", 0.3681, 0, 0.4564], ["Si", "4i", 0.3867, 0, 0.9244], ["Si", "4i", 0.4522, 0, 0.763]]}}, "notes_on_the_results": {"notes": ["Learned potentials relaxed some other structures of this formula and put them higher, and DFT didn't calculate them, so one may still be lower. The nearest is in space group Pnma, and is estimated to lie about 10 meV per atom higher.", "The relaxed crystal is itself among the listed phases, one from the Materials Project, and the Materials Project or the COD lists a sample in its space group.", "No lower state came from starting with parallel or opposed spins."]}, "run_times": {"relaxation_and_ground_state": ["r²SCAN single point, 2 runs (14 atoms): 9 s (144 k-points, light settings) and 24 s (36 k-points, spin-polarised) on 4 vCPUs (AMD EPYC).", "r²SCAN single point, 10 runs: from 6 s (14 atoms, 160 k-points, light settings) to 1.8 min (14 atoms, 144 k-points, spin-polarised, light settings) on 16 vCPUs, summing to 6.5 min.", "r²SCAN relaxation, 2 runs (14 atoms, 144 k-points, spin-polarised, 8 steps): 84 to 89 s each on 16 vCPUs (AMD EPYC).", "r²SCAN single point with band energies (14 atoms, 180 k-points, bands at 236 k-points): 12 s on 16 vCPUs (AMD EPYC).", "Together these used 2.6 vCPU-hours."]}}